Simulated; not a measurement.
{"formula": "CuGaTeSe", "space_group": "Cc", "property": "point defect", "of": {"defect": "Te vacancy"}, "method": {"name": "r²SCAN+rVV10 supercell at one k-point, searched from several starting structures in PBEsol, corrected for its size, and set against HSE06's band edges", "program": "VASP 6.6.1, with our DFT code for the band edges and the permittivity, and pydefect 0.10.1 for the correction", "known_error": "Seven anion vacancies' levels were 0.6 eV from measured ones on average; formation energies were 0.5 eV off for Schottky and Frenkel pairs, nearly all in halides, and a like calculation of neutral oxygen vacancies was 0.8 eV off."}, "notes": ["Charges from +2 to −4 were calculated, in a supercell of 48 atoms whose images lie 10.8 Å apart. There, at one mean-value k-point, away from Γ, VASP relaxed 19 defect structures with PBEsol, and then, with r²SCAN+rVV10, the best at each charge that the defect held. A relaxation stops, often at its first step in the second functional, once it is predicted to gain under 4 meV more in the first or 8 meV in the second, and that gain is counted. One that runs out of steps may have up to 50 meV left. The size correction (after Kumagai and Oba) uses a static permittivity of 12.4 to 13.5 by axis.", "The remaining notes are on the crystal's structure and ground state.", "r²SCAN+rVV10 puts Cu's and Ag's filled d levels too high, so such a compound's gap is typically 0.6 to 1.1 eV too narrow, and can close."], "caution": "Some of these results are doubtful; see the notes after them.", "structure": {"cell": {"a": 8.189, "b": 8.187, "c": 7.026, "beta": 125.01}, "sites": [["Cu", "4a", 0, 0.138, 0], ["Ga", "4a", 0.0242, 0.3854, 0.4995], ["Te", "4a", 0.1337, 0.1195, 0.7503], ["Se", "4a", 0.1417, 0.3725, 0.2492]], "relaxed_in": "r²SCAN+rVV10", "starting_structure": "a calculated one from the Open Quantum Materials Database"}, "values": {"host_band_gap_eV": 1.36, "stable_charges": [2, 0, -2], "further_charges_may_be_stable": true, "transition_levels": [{"charges": "+2/0", "above_valence_band_eV": 0.03, "below_conduction_band_eV": 1.33}, {"charges": "0/-2", "above_valence_band_eV": 0.88, "below_conduction_band_eV": 0.47}], "formation_energy_with_fermi_level_at_valence_band_top_eV": {"+2": 2.1, "+1": 2.84, "0": 2.15, "-1": 3.1, "-2": 3.92, "-3": 5.73, "-4": 7.4}, "formation_energy_with_fermi_level_in_mid_gap_eV": 2.15, "growth_for_these_energies": {"favours_the_defect": "most", "chemical_potentials_from_elements_at_0_K_eV": {"Te": -0.41}, "in_equilibrium_with": ["the phases into which the crystal would decompose, in its place", "solid CuGaSe₂ from the Materials Project", "solid CuGaTe₂ from the Materials Project", "solid Cu₅Ga (structure by analogy)", "solid GaSe from the Materials Project"]}, "opposite_growth": {"chemical_potentials_from_elements_at_0_K_eV": {"Te": 0.0}, "in_equilibrium_with": ["the phases into which the crystal would decompose, in its place", "elemental Te"], "adds_to_formation_energy_eV": 0.41}}, "ground_state": {"method": "r²SCAN+rVV10", "program": "our DFT code", "energy_above_hull_meV_per_atom": 14, "magnetic_order": "none"}, "notes_on_the_results": {"notes": ["Aligned by the mean electrostatic potential, HSE06's valence-band top lies 0.47 eV below r²SCAN+rVV10's, and its conduction-band bottom 0.23 eV above r²SCAN+rVV10's, whose gap is 0.67 eV with the supercell's settings. These values leave out spin–orbit coupling, which narrows the ground state's gap by 0.08 eV. Unless it is said below, a deep level stays put while those edges move, so its depth changes by that edge's shift.", "The level (+2/0) takes more than one electron at once (negative U), and there the charge +1 lies 0.71 eV higher. The level (0/−2) takes more than one electron at once, but there the charge −1 lies 0.06 eV higher, so near that a negative U isn't shown.", "At a charge of +2, its 2 nearest Cu (at first 2.55 Å away) move about 0.45 Å outwards, and its 2 nearest Ga (at first 2.62 Å away) move by 0.6 to 0.8 Å outwards. At a charge of 0, its 2 nearest Cu (at first 2.55 Å away) move about 0.45 Å outwards, and its 2 nearest Ga (at first 2.62 Å away) move about 0.5 Å inwards. At a charge of −2, one Cu atom nearby moves 1.7 Å towards the site, and then has 2 Ga at 2.35 to 2.48 Å, 1 Cu at 2.55 Å and 1 Te at 2.84 Å.", "At a charge of −4 it or the atoms near it can rearrange, but the best such structure that was found misses being stable by 0.76 eV where it comes nearest: one Cu atom nearby moves 1.4 Å towards the site, and then has 1 Cu at 2.43 Å, 2 Ga at 2.52 to 2.57 Å, 1 Se at 2.59 Å and 1 Te at 2.81 Å.", "These energies put the crystal 14 meV per atom above its competing phases of other formulas, which is within the functional's error, so it is taken as level with them, which narrows the chemical potentials' range or fixes them.", "The following capture's numbers are only for information, and aren't settled, since its level may in truth be shallow. At a charge of −2 the defect can capture a hole from the valence-band top, which frees 0.82 eV. The atoms then rearrange, by 21.9 amu^½ Å in mass-weighted distance, and give 0.05 eV to phonons, so the emission peaks at 0.77 eV. Of that relaxation, 0.02 eV is the correction for the cell's size, mostly for the ions' polarisation beyond it. The motion and its forces are only those within the cell. An atom moves by 1.5 Å or more, so that distance is too long if a like site lies nearer. They relax too little within the cell for the phonons' energy to be told from noise, but by a classical estimate the band is 0.13 eV wide at half its height at 300 K. As it came, that energy is 29 meV, for a Huang–Rhys factor of 1.9, which is only for information. The two states' parabolas cross 2.7 eV up, which is the classical barrier to capture without light. Any error in HSE06's gap passes into these energies. This capture is at the level (−1/−2), 0.82 eV above the valence-band top and 0.54 eV below the conduction-band bottom. That isn't among the levels above, since the state at a charge of −1 misses being stable by 0.06 eV where it comes nearest. In that state, with one unpaired electron and 48% of the atoms' spin on two Ga and one Se, its 2 nearest Cu (at first 2.55 Å away) move about 0.4 Å outwards, and its 2 nearest Ga (at first 2.62 Å away) move about 0.65 Å inwards.", "That near the valence-band top, and at so high a charge, (+2/0) may not lie in the gap at all, given the error of the correction for the cell's size.", "These further numbers aren't settled. At a charge of +1 the search for a trapped electron found one that is bound by 0.46 eV, but only 25% of it lies on its leading atom. The distortion that traps the electron costs 0.27 eV, so that its light would peak at 0.63 eV.", "The size correction reaches 2.6 eV, so the energy at a charge of −3 and −4 is less sure. The level (+2/0) lies inside r²SCAN's own valence band, and would leave the gap if it moved with that edge to HSE06's. Only the nearest neighbours are listed, so longer bonds may be left out."]}, "run_times": {"this_property": ["Our DFT code, r²SCAN single point, 2 runs (8 atoms): 7 s (60 k-points) and 16 s (200 k-points) on 4 vCPUs (AMD EPYC).", "Our DFT code, r²SCAN single point with band energies (8 atoms, 128 k-points, bands at 172 k-points): 19 s on 16 vCPUs (AMD EPYC).", "Our DFT code, r²SCAN single point with band energies (8 atoms, 128 k-points, bands at 5 k-points): 12 s on 4 vCPUs (AMD EPYC).", "Our DFT code, HSE06 single point with band energies (8 atoms, 75 k-points, bands at 2 k-points): 2.0 min on 16 vCPUs (AMD EPYC).", "Our DFT code, r²SCAN single point with band energies (8 atoms, 100 k-points, bands at 4 k-points): 14 s on 4 vCPUs (AMD EPYC).", "Our DFT code, r²SCAN DFPT Γ-point phonons, permittivity and Born charges with their ground state (8 atoms, 200 k-points, further k-points of its own for the field's response): 4.8 min on 16 vCPUs (AMD EPYC).", "pydefect, finite-size charge corrections, 27 runs: 2 to 3 s each on 4 vCPUs, summing to 72 s.", "Its runs, timed or not, include those on the perfect crystal, and any on an element, but not those behind its hull of competing phases."]}}